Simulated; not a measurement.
{"formula": "La12Cu5Al", "space_group": "Immm", "property": "relaxed structure and formation energy", "method": {"name": "r²SCAN", "program": "dft", "known_error": "On alloys and other crystals with few anions or none in our tests, it missed measured formation enthalpies by 0.05 eV per atom and volumes by 1.5% on average. Its competing phases and elements may have used any of our builds. Put on one zero, their energies agreed within 0.13 meV per atom in nine of ten, but about one magnetic run in fifty ended in another state."}, "notes": ["The hull is built from a list of measured and predicted phases of these elements, in the same method. Most of those were relaxed by a learned potential and then loosely by DFT, which in a few left the potential's cell as it was.", "In our tests the cohesive energies of 22 transition metals missed by 0.4 eV per atom on average, and a compound carries its elements' errors in proportion.", "The states at the Fermi level are averaged over about 0.1 eV.", "A label such as La1 counts that element's sites, in the structure's order.", "The formation energy is relative to double hcp La, fcc Cu and fcc Al.", "Our list of phases has no other structure of this formula, so none was compared."], "structure": {"cell": {"a": 9.558, "b": 10.375, "c": 10.795}, "sites": [["La", "8l", 0, 0.1803, 0.2325], ["La", "8m", 0.3096, 0, 0.3333], ["La", "8n", 0.2842, 0.1731, 0], ["Cu", "2a", 0, 0, 0], ["Cu", "4g", 0, 0.3391, 0], ["Cu", "4j", 0.5, 0, 0.1181], ["Al", "2c", 0.5, 0.5, 0]], "relaxed_in": "r²SCAN", "before_relaxation": {"source": "a calculated one from the Alexandria database", "space_group": "Immm", "cell": {"a": 9.852, "b": 10.126, "c": 10.553}, "sites": [["La", "8l", 0, 0.1879, 0.2436], ["La", "8m", 0.2962, 0, 0.3266], ["La", "8n", 0.2729, 0.1762, 0], ["Cu", "2a", 0, 0, 0], ["Cu", "4g", 0, 0.3586, 0], ["Cu", "4j", 0.5, 0, 0.1198], ["Al", "2c", 0.5, 0.5, 0]]}}, "values": {"formation_energy_eV_per_atom": -0.111, "energy_above_hull_meV_per_atom": 41, "cohesive_energy_eV_per_atom": 4.01, "band_gap_eV": 0.0, "states_at_fermi_level_per_eV_per_atom": 1.16, "unenhanced_sommerfeld_coefficient_mJ_per_K2_per_mol_of_atoms": 2.74, "density_g_per_cm3": 6.24, "volume_Å3_per_atom": 29.74, "magnetic_order": "none", "dimensions_of_bonding": 3, "is_polar": false, "nearest_neighbours_Å": {"Cu–Cu": 2.55, "La–Cu": 2.95, "La–Al": 3.44}, "neighbours": {"La1": "3 Cu (1 at 3.00, 1 at 3.13 and 1 at 3.69 Å), 1 Al at 3.44 Å and 9 La at 3.67 to 3.86 Å", "La2": "3 Cu (1 at 2.95 and 2 at 3.06 Å), 1 Al at 3.46 Å and 10 La at 3.60 to 4.03 Å", "La3": "4 Cu (2 at 3.02, 1 at 3.22 and 1 at 3.26 Å), 10 La at 3.59 to 4.12 Å and 1 Al at 3.97 Å", "Cu1": "8 La (4 at 3.13 and 4 at 3.26 Å) and 2 Cu at 3.52 Å", "Cu2": "8 La (2 at 3.00, 4 at 3.06 and 2 at 3.22 Å) and 2 Cu at 3.34 and 3.52 Å", "Cu3": "1 Cu at 2.55 Å and 8 La (2 at 2.95, 4 at 3.02 and 2 at 3.69 Å)", "Al": "12 La (4 at 3.44, 4 at 3.46 and 4 at 3.97 Å) [icosahedron]"}, "lowest_mixture_of_other_formulas": [{"formula": "La2Cu", "space_group": "Pnma", "share_of_atoms": 0.667, "formation_energy_eV_per_atom": -0.115, "structure_is_by_analogy": true}, {"formula": "La3Al", "space_group": "P6_3/mmc", "share_of_atoms": 0.222, "formation_energy_eV_per_atom": -0.259, "structure_is_from": "the Materials Project"}, {"formula": "LaCu", "space_group": "Pnma", "share_of_atoms": 0.111, "formation_energy_eV_per_atom": -0.162, "structure_is_from": "the Materials Project"}], "energy_above_that_mixture_meV_per_atom": 41}, "notes_on_the_results": {"notes": ["DFT reaches this structure both by itself and after a learned potential has taken the relaxation's first steps. No distortion of lower symmetry was looked for, except any that an order of spins or orbitals brings, so the crystal may be unstable against one.", "No lower state came from starting with parallel or opposed spins. The first, coarse run had moments, which died in the relaxation."]}, "run_times": {"relaxation_and_ground_state": ["The learned potential PET-MAD, first guess at the structure, which DFT may not use (18 atoms): 13 s on 4 vCPUs (Intel Xeon).", "r²SCAN single point, 3 runs (18 atoms): from 46 s (96 k-points, light settings) to 62 s (3×3×3 k-mesh, spin-polarised) on 4 vCPUs (Intel Xeon), summing to 2.7 min.", "r²SCAN single point, 14 runs (18 atoms): from 12 s to 79 s (both of those: 96 k-points, spin-polarised, light settings) on 16 vCPUs, summing to 7.3 min.", "r²SCAN relaxation, 4 runs (18 atoms): from 23 s (3×3×3 k-mesh, 5 steps) to 1.9 min (72 k-points, spin-polarised, 9 steps) on 16 vCPUs, summing to 4.2 min.", "r²SCAN single point with band energies (18 atoms, 96 k-points, bands at 90 k-points): 22 s on 16 vCPUs (AMD EPYC).", "Together these used 3.4 vCPU-hours."]}}